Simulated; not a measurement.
{"formula": "Sc4NiPd2Ag", "space_group": "R-3m", "property": "orbital make-up of the electronic states", "method": {"name": "r²SCAN, with Löwdin's projections of the states", "program": "our DFT code", "known_error": "In our tests on 61 crystals, our DFT code and VASP agreed within 0.05 eV on a centre and 1 point on a share nine times in ten, but another choice of orbitals often changes a share by 10 to 60% of itself, and typically moves a centre by 0.1 eV, or by 0.3 for an early metal's d and 0.7 for a metal's p."}, "notes": ["Our DFT code projects the states on free atoms' orbitals, made orthogonal by Löwdin's method, and our own script averages over energy, so counts and shares are approximate.", "A shell's centre is the mean energy of the middle 80% of its filled states, over all its element's atoms, and its marks are the means around their 10% and 90% points. Its count includes its share of the bonds, so a formally empty shell has one too.", "Energies are from the Fermi level, and states are counted down to −12 eV, or −17 for Sc 3d. A shell may have gaps between its marks, so its centre is a mean and needn't be a level. Weight in a distant band can pull a mark far out, and the centre too.", "Densities of states are of both spins, and are converged to about 5%, except beside narrow peaks and in dips. Those at the Fermi level are averaged over about 0.1 eV, so beside a steep edge they take in its tail.", "The rest of the states lies in shells that aren't named, such as most elements' outer s, or in no orbital, as between the atoms. Most metals' empty p shells aren't projected on, so their neighbours' counts and shares take in part of that weight.", "The d shell of Sc is wide enough to take in part of the neighbours' states, so its weight in the filled states and at the Fermi level can be too high."], "structure": {"cell": {"a": 4.656, "c": 22.798}, "sites": [["Sc", "6c", 0, 0, 0.1194], ["Sc", "6c", 0, 0, 0.3704], ["Ni", "3a", 0, 0, 0], ["Pd", "6c", 0, 0, 0.2493], ["Ag", "3b", 0, 0, 0.5]], "relaxed_in": "r²SCAN", "starting_structure": "a calculated one from the Alexandria database"}, "values": {"filled_shells": {"Sc 3d": {"electrons_per_atom": 1.8, "centre_eV": -2.17, "lower_mark_eV": -4.6, "upper_mark_eV": -0.3}, "Ni 3d": {"electrons_per_atom": 8.9, "centre_eV": -1.98, "lower_mark_eV": -2.8, "upper_mark_eV": -1.3}, "Pd 4d": {"electrons_per_atom": 9.3, "centre_eV": -3.72, "lower_mark_eV": -4.4, "upper_mark_eV": -2.7}, "Ag 4d": {"electrons_per_atom": 9.7, "centre_eV": -5.65, "lower_mark_eV": -5.8, "upper_mark_eV": -4.7}}, "states_at_the_fermi_level_per_eV_per_atom": 0.66, "mean_states_per_eV_per_atom_in_ranges_from_the_fermi_level": {"−1.5 to 0 eV": 0.54, "−0.3 to 0 eV": 0.6, "0 to 0.3 eV": 0.76, "0 to 1.5 eV": 1.07}, "shares_at_the_fermi_level_percent": {"Sc 3d": 53, "Ni 3d": 10, "Pd 4d": 7, "Ag 4d": 1, "the rest": 30}, "states_at_the_fermi_level_per_eV_per_atom_of_its_element": {"Sc 3d": 0.69, "Ni 3d": 0.52, "Pd 4d": 0.18, "Ag 4d": 0.054}}, "ground_state": {"method": "r²SCAN", "program": "our DFT code", "energy_above_hull_meV_per_atom": 15, "magnetic_order": "none"}, "notes_on_the_results": {"notes": ["Within 1.5 eV of the Fermi level the density of states, per eV and atom and averaged over about 0.1 eV, is highest (2.01) at +1.00 eV. It stays above half of that from +0.63 to +1.18 eV. Within 1.5 eV of the Fermi level it is lowest (0.38) at the lower end of that range."]}, "run_times": {"this_property": ["Our DFT code, r²SCAN single point with density of states (8 atoms, 9×9×9 k-mesh, 17×17×17 k-mesh for the density of states): 27 s on 16 vCPUs (AMD EPYC)."]}}